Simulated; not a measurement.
{"formula": "Sr2SnSe4", "space_group": "Ama2", "property": "Mössbauer parameters", "of": {"nucleus": "119Sn"}, "method": {"name": "r²SCAN+rVV10", "program": "dft", "known_error": "In our tests its isomer shifts missed 27 measured ones by 0.12 mm/s on average, and its splittings were typically a quarter off, and too large for tin(II)."}, "notes": ["The parameters are for atoms at rest. Velocities are for the γ ray of 23.87 keV. The splitting has the sign of eQVzz, for the excited level's tabulated quadrupole moment Q of −132 mb (Stone, IAEA, INDC(NDS)-0833, 2021).", "The isomer shift is against CaSnO₃ or SnO₂, from the density at the nucleus by a straight line that is fitted to the measured shifts of 27 sites. How well it ranks similar crystals hasn't been tested.", "Spin–orbit coupling is left out, which can move the gradients at and beside Sn. In our tests it moved some heavy elements' by next to nothing, and Bi's in Bi₂Se₃ by over half.", "The remaining notes are on the crystal's structure and ground state.", "The gap in r²SCAN+rVV10 is typically 20 to 30% too narrow, by our tests."], "caution": "The crystal's structure or ground state is in some doubt; see the notes after the results.", "structure": {"cell": {"a": 10.462, "b": 10.672, "c": 7.55}, "sites": [["Sr", "4a", 0, 0, 0], ["Sr", "4b", 0.25, 0.1947, 0.4573], ["Sn", "4b", 0.25, 0.2762, 0.9722], ["Se", "4b", 0.25, 0.0655, 0.8095], ["Se", "4b", 0.25, 0.441, 0.7324], ["Se", "8c", 0.052, 0.2753, 0.1654]], "relaxed_in": "r²SCAN+rVV10", "starting_structure": "a calculated one, made by putting other elements into a structure from the Materials Project or the Crystallography Open Database and relaxing it with the learned potential PET-OMat"}, "values": {"sites": {"Sn": {"isomer_shift_mm_per_s": 1.54, "quadrupole_splitting_mm_per_s": -0.3, "Vzz_1e21_V_per_m2": 3.53, "asymmetry": 0.38, "Vzz_axis": "towards a neighbouring Se"}}}, "ground_state": {"method": "r²SCAN+rVV10", "program": "dft", "energy_above_hull_meV_per_atom": 13, "magnetic_order": "none"}, "notes_on_the_results": {"notes": ["By Löwdin's projections, Sn's valence shell holds 1.21 s and 2.08 p electrons, of which the p orbital along the axis of Vzz holds 0.68 electrons, and the two across it 0.70 each on average. These counts move charge from anions to cations, so they compare only between sites with like neighbours, and to about 0.03 electron. In our tests an imbalance of under 0.2 electron followed the gradient poorly. In a few test crystals an s electron was worth about +3.6 mm/s of shift, and a p electron −0.4.", "The remaining notes are on the crystal's structure and ground state.", "Learned potentials relaxed some other structures of this formula and put them higher, and DFT didn't calculate them, so one may still be lower."]}, "run_times": {"this_property": ["r²SCAN+rVV10 single point with electric field gradients (14 atoms, 96 k-points): 62 s on 4 vCPUs (Intel Xeon).", "r²SCAN+rVV10 single point (14 atoms, 96 k-points): 1.7 min on 4 vCPUs (Intel Xeon).", "Together these used 11 vCPU-minutes."]}}